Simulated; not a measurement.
{"formula": "WCr5", "space_group": "Cmmm", "property": "electric field gradients and quadrupole couplings", "method": {"name": "r²SCAN", "program": "dft", "known_error": "In our tests on 74 crystals, none a known magnet or with a U, 83 quadrupole couplings lay typically 10% from the measured ones, but small ones can be far off, and in four salts with nearly degenerate d orbitals Fe's Mössbauer splittings were mostly 1.6 to 3 times too large."}, "notes": ["The gradients are for atoms at rest. Vzz is the tensor's principal value of largest size. A coupling is the size of eQVzz/h, for the isotope's tabulated quadrupole moment Q (Stone, IAEA, INDC(NDS)-0833, 2021). A site's number counts its element's sites in the structure's order.", "Spin–orbit coupling is left out, which can move the gradients at and beside W. In our tests it moved some heavy elements' by next to nothing, and Bi's in Bi₂Se₃ by over half.", "We haven't compared a gradient at W with measurement, so the known error doesn't cover it.", "The gradients are those of the magnetic state, whose order, uneven filling of the orbitals or slight distortion can give a site a gradient or an asymmetry that the structure's symmetry forbids. Where it makes a site's atoms differ, the largest is given. An NQR line leaves out the hyperfine field of that order, which would split it.", "The remaining notes are on the crystal's structure and ground state.", "r²SCAN puts the magnetic metals Cr, Fe and Co too low in energy beside many of their compounds, so one that has been made can seem unstable, most of all where that element is among its competing phases.", "The magnetic orders were compared without spin–orbit coupling, which is strong on W, and can change which is lowest.", "r²SCAN can give a metal moments that are too large, or that the real one lacks, and can choose the wrong order."], "caution": "Some of these results are doubtful; see the notes after them.", "structure": {"cell": {"a": 4.21, "b": 12.658, "c": 2.984}, "sites": [["W", "2a", 0, 0, 0], ["Cr", "2c", 0.5, 0, 0.5], ["Cr", "4i", 0, 0.3313, 0], ["Cr", "4j", 0, 0.1676, 0.5]], "relaxed_in": "r²SCAN", "starting_structure": "a calculated one from the Alexandria database"}, "values": {"sites": {"W": {"Vzz_1e21_V_per_m2": -10.6, "asymmetry": 0.18}, "Cr1": {"Vzz_1e21_V_per_m2": 1.86, "asymmetry": 0.74, "Vzz_axis": "along b", "isotope": "53Cr", "quadrupole_coupling_size_MHz": 6.73, "highest_NQR_line_MHz": 3.66}, "Cr2": {"Vzz_1e21_V_per_m2": 1.31, "asymmetry": 0.01, "Vzz_axis": "along c", "isotope": "53Cr", "quadrupole_coupling_size_MHz": 4.76, "highest_NQR_line_MHz": 2.38}, "Cr3": {"Vzz_1e21_V_per_m2": 0.86, "asymmetry": 1.0, "isotope": "53Cr", "quadrupole_coupling_size_MHz": 3.14, "highest_NQR_line_MHz": 1.81}}}, "ground_state": {"method": "r²SCAN", "program": "dft", "energy_above_hull_meV_per_atom": 101, "magnetic_order": "ferrimagnetic"}, "notes_on_the_results": {"notes": ["By Löwdin's projections, Cr1's d orbitals hold 5.16 electrons, and dxy + dx²−y² − (dxz + dyz)/2 − dz² is +0.08, with z along the axis of Vzz; Cr2's d orbitals hold 5.03 electrons, and dxy + dx²−y² − (dxz + dyz)/2 − dz² is +0.02, with z along the axis of Vzz; Cr3's d orbitals hold 5.11 electrons, and dxy + dx²−y² − (dxz + dyz)/2 − dz² is +0.03, with z along the axis of Vzz. These counts move charge from anions to cations, so they compare only between sites with like neighbours, and to about 0.03 electron. A positive imbalance makes Vzz more positive, but uneven p orbitals, which aren't counted, often outweigh it.", "At W, a coarser mesh of k-points may change the gradient by up to a quarter, or by 0.04 × 10²¹ V/m² where it is small.", "Where the asymmetry is near 1, Vzz's sign and axis say little."]}, "run_times": {"this_property": ["r²SCAN single point with electric field gradients, 2 runs (6 atoms, spin-polarised): 37 s (2,250 k-points) and 77 s (5,100 k-points) on 16 vCPUs (AMD EPYC).", "r²SCAN single point (6 atoms, 1,080 k-points, spin-polarised): 90 s on 4 vCPUs (AMD EPYC).", "Together these used 36 vCPU-minutes."]}}